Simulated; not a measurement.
{"formula": "Pu6VO12", "space_group": "R-3", "property": "magnetic ground state among collinear orders", "method": {"name": "r²SCAN", "program": "dft", "known_error": "On compounds of Ce, Yb and the actinides in our tests, it told rightly whether a magnet has a net moment or is an antiferromagnet in 29 of 41, and gave moments to 30 of 43 that have no magnetic order."}, "notes": ["The moments are spins alone, and a site's is that within a sphere whose radius is about 0.4 of its atom's shortest bond.", "A label such as O1 counts that element's sites, in the structure's order.", "The values with spin–orbit coupling rest on a further run, with no atom moved and the spins started along c. All the others leave it out. A small change in an actinide's spin doesn't show that the coupling matters little.", "The polarisation is averaged over about 0.1 eV.", "A partly filled 5f shell has several states in r²SCAN, and a calculation can end in one that is up to 0.1 eV per atom above the lowest, with another gap and another ranking of the magnetic orders.", "The moments on plutonium are the spins alone, without the orbital moment, which opposes the spin and is usually as large or larger. The real moments on plutonium, and their order, may be quite different, or they may vanish.", "Without a U, r²SCAN can turn an insulating oxide or halide with moments into a metal.", "r²SCAN can give a metal moments that are too large, or that the real one lacks, and can choose the wrong order."], "caution": "Some of these results are doubtful; see the notes after them.", "values": {"magnetic_order": "ferromagnetic", "kind_of_order_is_decided_in_this_method": true, "net_moment_μB_per_formula_unit": 29.0, "magnetisation_T": 1.26, "site_moments_μB": {"Pu": [3.99, 3.96, 3.92], "V": 1.55, "O1": -0.05, "O2": -0.04}, "spin_polarisation_at_fermi_level_percent": 100, "whole_band_gap_of_the_insulating_spin_eV": 4.12, "with_spin_orbit": {"sizes_of_spin_moments_μB": {"Pu": 3.79, "V": 1.58}, "net_spin_moment_μB_per_formula_unit": 28.11}, "without_it_on_the_same_k_points": {"sizes_of_spin_moments_μB": {"Pu": 3.96, "V": 1.55}, "net_spin_moment_μB_per_formula_unit": 29.0}, "list_of_orders": [{"order": "parallel spins", "energy_meV_per_magnetic_atom": 0}, {"order": "spins opposed in none of the Pu–V pairs at 3.60 Å and 1/3 of the Pu–Pu pairs at 3.68 Å", "energy_meV_per_magnetic_atom": 11.9}, {"order": "spins opposed in 1/3 of the Pu–V pairs at 3.60 Å and 1/6 of the Pu–Pu pairs at 3.68 Å", "energy_meV_per_magnetic_atom": 12.3}, {"order": "Pu opposed to V (spins opposed in all of the Pu–V pairs at 3.60 Å and none of the Pu–Pu pairs at 3.68 Å)", "energy_meV_per_magnetic_atom": 28}]}, "structure": {"cell": {"a": 9.935, "c": 9.452}, "sites": [["Pu", "18f", 0.0528, 0.2583, 0.6591], ["V", "3a", 0, 0, 0], ["O", "18f", 0.0388, 0.228, 0.4047], ["O", "18f", 0.0423, 0.2011, 0.8961]], "relaxed_in": "r²SCAN", "starting_structure": "a calculated one from the Alexandria database"}, "ground_state": {"method": "r²SCAN", "program": "dft", "energy_above_hull_meV_per_atom": 46}, "notes_on_the_results": {"notes": ["By their coarse meshes of k-points, the list's energies can be several meV off.", "This is the lowest state found from 14 collinear starts. The list's distances and energies, per Pu or V atom, are from rougher runs with fewer k-points, on the structure to which parallel spins first relaxed. With the two compared states relaxed and with the full k-points, the best other state, with Pu opposed to V, lies 6.6 meV per Pu or V atom higher. The list leaves out further states, from +22 up.", "Parallel spins gain 11.2 meV per Pu or V atom on leaving the crystal's symmetry, under which the electrons share a degenerate level's orbitals equally. That comes from filling some of those orbitals rather than others, together with the distortion, and mostly from the filling if the atoms hardly move.", "A distortion to a lower symmetry strains the crystal by up to 0.6% and shifts atoms by up to 0.06 Å, which is averaged out in the structure that is given. Before that averaging, V has 6 O (4 at 2.04 and 2 at 2.13 Å); 1/3 of Pu has 7 O at 2.25 to 2.49 Å, 1/3 has 7 O at 2.24 to 2.45 Å and 1/3 has 7 O at 2.25 to 2.46 Å.", "It is a half-metal, with its gap in the minority spin. r²SCAN puts the filled 5f levels of plutonium too high and the empty ones too low, which can close a gap, and then makes its magnetic order and spin polarisation unreliable."]}}